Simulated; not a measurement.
{"formula": "Pd2Bi3", "space_group": "R-3c", "property": "Bader charges", "method": {"name": "r²SCAN+rVV10, with Bader's analysis of the density", "program": "our DFT code", "known_error": "In our tests on over 100 crystals, our DFT code's and VASP's mean charges of an element differed by 0.01 e in the median, and by about 0.3 e at most, in perchlorates, where our DFT code's match a calculation with all the electrons."}, "notes": ["A Bader charge is not an oxidation state: in a salt it's usually smaller, and in an alloy it also counts how the atoms share the space.", "Our own script averages the atoms' charges, and gives any maximum of the density on a bond between two like atoms of a non-metal or metalloid to those atoms.", "Electrons between the atoms, as in an electride, count as an atom's unless the density has a maximum there.", "The values leave out spin–orbit coupling."], "structure": {"cell": {"a": 7.195, "c": 16.778}, "sites": [["Pd", "12c", 0, 0, 0.1641], ["Bi", "18e", 0.3394, 0, 0.25]], "relaxed_in": "r²SCAN+rVV10", "starting_structure": "a calculated one from the Alexandria database"}, "values": {"mean_charges_e": {"Pd": -0.5, "Bi": 0.33}, "mean_basin_volumes_Å3": {"Pd": 20.1, "Bi": 28.4}}, "ground_state": {"method": "r²SCAN+rVV10", "program": "our DFT code", "energy_above_hull_meV_per_atom": 59, "magnetic_order": "none"}, "run_times": {"this_property": ["Our DFT code, r²SCAN+rVV10 single point with Bader charges (10 atoms, 7×7×7 k-mesh): 26 s on 4 vCPUs (Intel Xeon)."]}}